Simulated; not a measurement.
{"formula": "Sc2(HPO3)3", "space_group": "P6_3/m", "property": "effective masses", "method": {"name": "r²SCAN without spin–orbit coupling or phonons, as the bare bands' conductivity masses, averaged over each edge's carriers at 300 K", "program": "The DFT code and BoltzTraP2 26.3.1", "known_error": "We have no test on bands as narrow as its holes', whose masses depend strongly on the functional, and whose real carriers often hop as small polarons, while in our tests the electrons' masses of 12 semiconductors were 8% off HSE06's."}, "notes": ["A carrier's mass is the harmonic mean over directions.", "The distance to the next band is the least at one k-point, among the states within 0.1 eV of the edge.", "The remaining notes are on the crystal's structure and ground state.", "The gap in r²SCAN is typically 20 to 30% too narrow, by our tests."], "structure": {"cell": {"a": 8.375, "c": 7.716}, "sites": [["Sc", "4f", "1/3", "2/3", 0.0459], ["H", "6h", 0.0076, 0.1766, 0.25], ["P", "6h", 0.355, 0.0421, 0.25], ["O", "6h", 0.139, 0.4997, 0.25], ["O", "12i", 0.1511, 0.7118, 0.5853]], "relaxed_in": "r²SCAN", "starting_structure": "a measured one from the Crystallography Open Database"}, "values": {"electron_mass_mₑ": 2.3, "electron_masses_by_direction_mₑ": {"in the ab plane": 5.7, "along c": 1.0}, "electron_density_of_states_mass_mₑ": 2.8, "effective_density_of_conduction_states_at_300_K_per_cm3": 1.2e+20, "conduction_bottom_at": "Γ", "distance_to_the_next_conduction_band_eV": 0.1, "hole_mass_mₑ": 21, "hole_masses_by_direction_mₑ": {"in the ab plane": 33, "along c": 12}, "hole_density_of_states_mass_mₑ": 26, "effective_density_of_valence_states_at_300_K_per_cm3": 3.4e+21, "valence_top_at": "M", "distance_to_the_next_valence_band_eV": 0.0}, "ground_state": {"method": "r²SCAN", "program": "dft", "energy_above_hull_meV_per_atom": 8, "magnetic_order": "none"}, "notes_on_the_results": {"notes": ["Two bands meet at the valence top."]}, "run_times": {"this_property": ["r²SCAN single point with band energies, 5 runs (34 atoms, 3×3×3 k-mesh): from 7 s (bands at 20 k-points) to 33 s (bands at 320 k-points) on 16 vCPUs (AMD EPYC), summing to 1.8 min.", "r²SCAN single point with band energies (34 atoms, 3×3×3 k-mesh, bands at 1 k-point): 12 s on 4 vCPUs (AMD EPYC).", "BoltzTraP2, band interpolation and Boltzmann transport (34 atoms, 12 bands, 145 irreducible k-points): 7 s on 4 vCPUs (AMD EPYC).", "Together these used 30 vCPU-minutes."]}}